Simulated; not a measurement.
{"formula": "C19H14F3OP", "space_group": "P-1", "property": "spin–orbit splittings at the band edges", "method": {"name": "r²SCAN with spin–orbit coupling", "program": "dft", "known_error": "In our tests on 11 semiconductors with no atom heavier than tellurium, r²SCAN's split-off energies were typically 5% under the measured ones (in Carrier and Wei, arXiv:cond-mat/0403409), while its gaps are usually too narrow, and its spin splittings have had only one test against measurement (Sakano et al., arXiv:1205.3005)."}, "notes": ["The bands, and so the gap, were made self-consistent with spin–orbit coupling, with no atom moved.", "The crystal has an inversion, which with time reversal keeps every level twofold, so no band's spins are split.", "Coordinates of k are in the reciprocal axes of the conventional cell.", "The remaining notes are on the crystal's structure and ground state.", "In a crystal of molecules, the gap in r²SCAN+rVV10 was typically 35 to 45% narrower than by G₀W₀ in our tests."], "structure": {"cell": {"a": 8.334, "b": 9.708, "c": 10.829, "alpha": 64.66, "beta": 76.17, "gamma": 73.14}, "sites": [["C", "2i", 0.0012, 0.2415, 0.0718], ["C", "2i", 0.0594, 0.78, 0.6932], ["C", "2i", 0.0524, 0.315, 0.7076], ["C", "2i", 0.1067, 0.7931, 0.8036], ["C", "2i", 0.0915, 0.1531, 0.7667], ["C", "2i", 0.0922, 0.2624, 0.2913], ["C", "2i", 0.1693, 0.8086, 0.556], ["C", "2i", 0.152, 0.2853, 0.056], ["C", "2i", 0.1599, 0.3943, 0.5963], ["C", "2i", 0.1987, 0.2937, 0.1667], ["C", "2i", 0.2393, 0.0702, 0.7156], ["C", "2i", 0.3267, 0.8064, 0.9664], ["C", "2i", 0.3297, 0.9122, 0.021], ["C", "2i", 0.3059, 0.3119, 0.5442], ["C", "2i", 0.3696, 0.6464, 0.0451], ["C", "2i", 0.3466, 0.1498, 0.6038], ["C", "2i", 0.3739, 0.8584, 0.1526], ["C", "2i", 0.418, 0.5924, 0.1747], ["C", "2i", 0.4194, 0.6991, 0.2287], ["H", "2i", 0.0051, 0.0911, 0.8508], ["H", "2i", 0.0329, 0.7662, 0.0149], ["H", "2i", 0.0633, 0.6206, 0.2537], ["H", "2i", 0.1299, 0.2677, 0.3778], ["H", "2i", 0.1284, 0.5204, 0.5486], ["H", "2i", 0.2328, 0.3112, 0.9576], ["H", "2i", 0.2985, 0.0365, 0.961], ["H", "2i", 0.319, 0.3198, 0.16], ["H", "2i", 0.3656, 0.5641, 0.0033], ["H", "2i", 0.3739, 0.9416, 0.1949], ["H", "2i", 0.3886, 0.3725, 0.4563], ["H", "2i", 0.4563, 0.6582, 0.3301], ["H", "2i", 0.4552, 0.4676, 0.2321], ["H", "2i", 0.4594, 0.0857, 0.5622], ["P", "2i", 0.2962, 0.8604, 0.7902], ["O", "2i", 0.4494, 0.7929, 0.7139], ["F", "2i", 0.0857, 0.8225, 0.4577], ["F", "2i", 0.2283, 0.9398, 0.5083], ["F", "2i", 0.3049, 0.6895, 0.5619]], "relaxed_in": "r²SCAN+rVV10", "starting_structure": "a measured one from the Crystallography Open Database"}, "values": {"r²SCAN_gap_without_the_coupling_eV": 4.19, "r²SCAN_gap_with_the_coupling_eV": 4.19, "valence_top_at": "zone-boundary point k = (0.5, 0, 0)", "conduction_bottom_at": "zone-boundary point k = (0.5, 0.5, 0)", "valence_spin_splitting_meV": 0, "valence_spin_splitting_coefficient_α_eV_Å": 0, "conduction_spin_splitting_meV": 0, "conduction_spin_splitting_coefficient_α_eV_Å": 0}, "ground_state": {"method": "r²SCAN+rVV10", "program": "dft", "energy_above_hull_meV_per_atom": 221, "magnetic_order": "none"}, "notes_on_the_results": {"notes": ["Without the coupling, neither edge is a threefold level that lies clear of the other bands, so no split-off energy is given.", "The remaining notes are on the crystal's structure and ground state.", "Its volume ends 6% smaller than in the measured structure from which it began. The calculation leaves out thermal and zero-point expansion."]}, "run_times": {"this_property": ["r²SCAN single point, 2 runs (76 atoms): 19 s (18 k-points) and 59 s (64 k-points) on 16 vCPUs (Intel Xeon).", "r²SCAN single point with band energies, 3 runs (76 atoms, 18 k-points): from 22 s (bands at 15 k-points) to 59 s (bands at 82 k-points) on 16 vCPUs (Intel Xeon), summing to 2.0 min.", "r²SCAN+SOC single point with band energies (76 atoms, 18 k-points, with a search for the band edges over many further k-points): 53 s on 16 vCPUs (Intel Xeon).", "Together these used 67 vCPU-minutes."]}}